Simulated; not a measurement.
{"property": "core-level binding energies and their shifts (XPS)", "surface": "amorphous SiO₂ with 4.1 Si–CH₃ per nm²", "species": "H2O2 (hydrogen peroxide), after a reaction on the surface. It is split into OH (bonded to the surface's Si) and CH4O (with CH3 from the slab, with no bond to the surface). Within the adsorbate 1 O–O bond opened. Within the slab 1 Si–C bond opened.", "structure_from": "r²SCAN+rVV10 in our DFT code relaxed it, after a search with a learned potential. That search was for the whole adsorbate and met this product on the way, so other products may lie lower, and the barrier to it wasn't calculated. In that functional it lies at -4.19 eV from the clean slab and the free adsorbate.", "series": ["Core levels of the products of the adsorption of oxidants on amorphous SiO₂ with 4.1 Si–CH₃ per nm², changing the oxidant", "Core levels of the products of the adsorption of H2O2 on the metals, nitrides and oxides that meet in selective deposition, changing the surface", "Core levels of the products of the adsorption of H2O2 on amorphous SiO₂, changing how the surface is ended"], "slab": "The slab was cut from a glass that the learned potential PET-MAD-S 1.6 quenched from the melt, and that r²SCAN+rVV10 relaxed to zero stress. Its lower part is held, and the cut bonds there are capped with H or OH. That potential chose which silanols to condense, and annealed the top, and r²SCAN+rVV10 then chose among several forms. CH₃ took the place of every silanol's OH, and one Si bears two. Here its cell has 56 O, 29 Si, 26 H and 6 C in all, on 1.45 nm², which makes 0.69 of the added species per nm². This is one patch of 1.5 nm² of one glass, whose sites differ from each other and from other patches'. It has strained small rings, and hollows about 5 Å deep. Its CH₃ are crowded, so taking one off can also release strain.", "definition": "A binding energy is the energy that takes one electron out of that atom's core shell, with the other electrons relaxed and the nuclei held, as in the main line of an X-ray photoelectron spectrum (XPS). It counts from the clean face's vacuum level, with the substrate's own lines held where they are on the clean face, as spectra are aligned in practice. A measured spectrum counts from the sample's Fermi level, and so lies several eV lower, so it's the distances between the lines here, the substrate's included, that compare with one. A shift is this line less the other, so that a positive one is a higher binding energy. Its initial-state part is the change in the depth of the shell's Kohn–Sham level without a hole, and its final-state part is the rest, which is negative where the hole is better screened. Satellites, multiplets and vibrations are left out.", "method": "Plane-wave PAW DFT in VASP 6.6.1, in r²SCAN, HSE06 and PBEsol, all on that one structure, with a cutoff of 450 eV, real-space projectors, Gaussian smearing of 0.05 eV, the Γ point, and the Coulomb kernel cut off across the vacuum. The PAW files are O, Si_GW, H and C. Each energy is the difference of two self-consistent total energies, with and without the hole (ΔSCF). The hole is spherical and has no spin, and the rest of the core is frozen. The runs have no spin. The electron leaves the slab. Our own classical correction turns the thin slab, with a hole in every cell, into a thick solid with one hole. It treats the hole as a charge in a layered dielectric (after Komsa and Pasquarello, Phys. Rev. Lett. 110, 095505, 2013), whose permittivity is the slab's own answer to a field in r²SCAN. With a hole the bands' fillings are held, with few or no empty bands, so VASP's warnings of too few bands and of their order are expected. The energy is minimised until a step gains under 3 meV, or for at most 16 steps (twice, if those still gain over 30), in PBEsol from the ground state's orbitals, and then in each other functional from the last one's. That aims at the state which grows out of the ground state, though where the hole pulls an empty level down, electrons can drift into it. Charges are Bader's, from critic2, and count the hole's own. They're only a rough guide to a shift, since a hole makes its atom's basin swell, and the border between two atoms of one element moves easily. So a species' gain of Bader electrons overstates what the hole draws from the slab, most of all where its atom is bonded to the surface. A bond here is a distance within about 0.4 Å of the sum of two covalent radii.", "scale": "The calculation gives only differences, so each functional is made to match one measured line of each element, which no shift depends on: O 1s at 539.9 eV in H2O gas (as given by Ozaki et al., 2016); Si 2p3/2 at 107.1 eV in SiH4 gas (our estimate from the 107.3 eV that Ozaki et al., 2016 give for Si 2p, which we take for the doublet's centre); C 1s at 290.84 eV in CH4 gas (as given by Wang and Chong, 2025).", "known_errors": "Our lab check was on OH, water and small molecules on oxides, half of them on TiO₂. r²SCAN missed 14 measured shifts between two lines of one element in one sample by 0.30 eV on average, or 11% of their mean size (HSE06 by 0.31 eV and PBEsol by 0.29 eV), and by 1.1 at most, and had the right sign in 14 of the 14 of 0.2 eV or more. It missed 4 distances between lines of unlike elements by 0.34 eV on average, or 0.16% (HSE06 by 0.26 eV and PBEsol by 0.53 eV), and by 0.5 at most. That met our own marks. It had no case like this one, with such a species on this sort of substrate, so these values' errors may be larger. On the molecules by which we chose the PAW files, r²SCAN's shifts differed on average from those of all-electron PySCF, whose whole core relaxes, by 0.03 eV for O (2%; 8 molecules; 0.05 eV in the final-state part alone), 0.18 eV for Si (7%; 6 molecules; 0.11 eV in the final-state part alone) and 0.05 eV for C (1%; 10 molecules; 0.03 eV in the final-state part alone). In tests on a few insulators and semiconductors, a line moved by 0.03 eV on average and 0.16 at most with the holes twice as far apart, at the same coverage (21 holes, in PBEsol); by 0.03 eV on average and 0.10 at most with a thicker slab (9 holes, in PBEsol); by 0.01 eV on average and 0.08 at most with a finer k-mesh (15 holes, in PBEsol); by 0.03 eV on average and 0.13 at most with a cutoff of 600 eV and exact projectors (9 holes, in r²SCAN). Between our thin slabs of one compound, the distance of the substrate's own lines from each other varies by up to about 0.4 eV (0.7 in SrTiO₃). No shift of a surface species from a free molecule was checked against measurements, and such a one also has the error of the face's vacuum level. The lines are for this coverage, and include the field of the species in the other cells. In three PBEsol tests outside metals, a quarter of the coverage moved a line by 0.14 to 0.37 eV, or 14 to 27% of the species' change to the vacuum level. A line also depends on its structure: bonds 0.02 Å shorter moved one molecule's Hf 4f by 0.22 eV.", "substrate": {"about": "Its own lines are of a hole on one atom near the clean slab's middle, which is only 5 Å under its outermost atoms, moved by their initial-state shifts to the mean of that element's atoms there.", "binding_energy_eV": {"Si 2p3/2": {"r²SCAN": 108.09, "HSE06": 108.1, "PBEsol": 107.83}, "O 1s": {"r²SCAN": 537.34, "HSE06": 537.28, "PBEsol": 537.31}}, "standard_deviation_of_those_atoms'_levels_in_r²SCAN_eV": {"Si": 0.22, "O": 0.18}, "electronic_permittivity_in_the_slab's_middle_in_r²SCAN": 2.3, "change_of_the_vacuum_level_from_the_clean_face's_in_r²SCAN_eV": 0.21}, "lines": [{"line": "O 1s", "atom": "O1", "which_is": "O in OH, bonded to H, and to Si of the surface", "atoms_like_it_with_itself": 1, "bond_lengths_ang": {"H": [0.98], "surface Si": [1.6]}, "hydrogen_bonds": ["donated to O, 1.69 Å from the H"], "height_over_the_clean_face's_outermost_heavy_atom_ang": -0.6, "binding_energy_eV": {"r²SCAN": 536.98, "HSE06": 536.95, "PBEsol": 536.95}, "shifts": [{"from": "the substrate's own line", "eV": {"r²SCAN": -0.36, "HSE06": -0.33, "PBEsol": -0.36}, "initial-state_part_in_r²SCAN_eV": -0.89, "final-state_part_in_r²SCAN_eV": 0.53}, {"from": "free H2O2's O bonded to H and O", "eV": {"r²SCAN": -3.9, "HSE06": -3.95, "PBEsol": -4.03}, "initial-state_part_in_r²SCAN_eV": -2.43, "final-state_part_in_r²SCAN_eV": -1.47}], "in_r²SCAN": {"bader_charge_without_and_with_the_hole_e": [-1.51, -0.88], "species'_gain_of_bader_electrons_with_the_hole": 0.23, "correction_for_the_hole's_images_already_included_eV": 2.25}}, {"line": "O 1s", "atom": "O2", "which_is": "O in OH, bonded to H, and to C of the surface", "atoms_like_it_with_itself": 1, "bond_lengths_ang": {"H": [0.97], "surface C": [1.43]}, "hydrogen_bonds": ["accepted from O, 1.69 Å from the H", "donated to O, 2.02 Å from the H"], "height_over_the_clean_face's_outermost_heavy_atom_ang": -0.2, "binding_energy_eV": {"r²SCAN": 538.17, "HSE06": 538.15, "PBEsol": 538.18}, "shifts": [{"from": "the substrate's own line", "eV": {"r²SCAN": 0.83, "HSE06": 0.87, "PBEsol": 0.88}, "initial-state_part_in_r²SCAN_eV": 0.1, "final-state_part_in_r²SCAN_eV": 0.73}, {"from": "free H2O2's O bonded to H and O", "eV": {"r²SCAN": -2.71, "HSE06": -2.74, "PBEsol": -2.79}, "initial-state_part_in_r²SCAN_eV": -1.44, "final-state_part_in_r²SCAN_eV": -1.27}], "in_r²SCAN": {"bader_charge_without_and_with_the_hole_e": [-1.2, -0.8], "species'_gain_of_bader_electrons_with_the_hole": 0.32, "correction_for_the_hole's_images_already_included_eV": 2.33}}, {"line": "Si 2p3/2", "atom": "Si3", "which_is": "surface Si bonded to 3 O, and to O of the species", "atoms_like_it_with_itself": 1, "bond_lengths_ang": {"O": [1.62, 1.62, 1.65], "species O": [1.6]}, "height_over_the_clean_face's_outermost_heavy_atom_ang": -1.9, "binding_energy_eV": {"r²SCAN": 107.75, "HSE06": 107.78, "PBEsol": 107.5}, "shifts": [{"from": "the substrate's own line", "eV": {"r²SCAN": -0.34, "HSE06": -0.32, "PBEsol": -0.33}, "initial-state_part_in_r²SCAN_eV": -0.48, "final-state_part_in_r²SCAN_eV": 0.14}], "in_r²SCAN": {"bader_charge_without_and_with_the_hole_e": [3.23, 3.49], "correction_for_the_hole's_images_already_included_eV": 2.17}}, {"line": "C 1s", "atom": "C4", "which_is": "surface C bonded to 3 H, and to O of the species", "atoms_like_it_with_itself": 1, "bond_lengths_ang": {"H": [1.09, 1.09, 1.09], "species O": [1.43]}, "height_over_the_clean_face's_outermost_heavy_atom_ang": -0.1, "binding_energy_eV": {"r²SCAN": 291.52, "HSE06": 291.52, "PBEsol": 291.43}, "in_r²SCAN": {"bader_charge_without_and_with_the_hole_e": [0.46, -0.57], "correction_for_the_hole's_images_already_included_eV": 2.35}}], "agreement_of_the_functionals": {"shifts_whose_sign_they_agree_on": 5, "shifts_whose_sign_they_disagree_on": 0, "their_mean_span": "0.06 eV, or 4% of the shifts' mean size"}, "clean_face's_top_atoms'_binding_energies_in_r²SCAN_eV": ["C bonded to 3 H and Si, 0.7 Å deep: 289.31", "Si bonded to 3 O and C, 1.6 Å deep: 107.43", "O bonded to 2 Si, 1.6 Å deep: 537.11", "Si bonded to 2 O and 2 C, 1.8 Å deep: 106.66", "Si bonded to 4 O, 2.1 Å deep: 108.08"], "structure": {"about": "In Å, with z along the outward normal. The atoms with lines are numbered, and the rest of the species and the slab's nearest atoms follow.", "cell_ang": [[12.048, 0.0, 0.0], [-0.184, 12.041, 0.0], [0.0, 0.0, 22.0]], "atoms": ["O1 0.00 0.00 0.00", "O2 2.48 -0.91 0.40", "Si3 -0.78 -0.21 -1.38", "C4 3.52 0.06 0.47", "H 0.90 -0.39 0.13", "H 2.84 -1.75 0.09", "H 3.97 0.25 -0.51", "H 3.07 0.98 0.85", "H 4.30 -0.26 1.17", "O -0.35 0.89 -2.49", "O -2.35 0.09 -1.08", "O -0.46 -1.70 -2.01", "O 3.43 -3.32 -1.04", "Si 4.55 -2.62 -1.99", "H -2.58 -2.56 -1.19", "O 3.95 -1.26 -2.67", "Si 0.56 -2.29 -3.14", "Si -0.64 1.45 -3.96", "O 5.72 -2.26 -0.96", "H -2.16 2.57 -1.62", "Si 2.32 -4.37 -1.58", "Si -3.74 0.94 -1.01", "O 1.49 -1.05 -3.55", "H -1.33 3.06 -0.14", "O -3.16 -0.03 -3.84", "O 1.49 -3.54 -2.70", "O 1.23 -4.88 -0.51"]}, "run_times": ["the ground state of a slab in VASP, in PBEsol and then r²SCAN and then HSE06, with its answer to a field (117 atoms): 760 s on 16 vCPUs (AMD EPYC).", "a core hole of a slab in VASP, in PBEsol and then r²SCAN and then HSE06, 4 runs (117 atoms): 460 to 776 s each on 16 vCPUs (AMD EPYC, Intel Xeon)."]}